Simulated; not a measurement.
{"formula": "Co2TiSi", "space_group": "Fm-3m", "property": "relaxed structure and ground state", "method": {"name": "r²SCAN+D4", "program": "dft", "in_general": "The crystal is relaxed with density functional theory in a plane-wave PAW code, using r²SCAN+D4, with spin. That is r²SCAN, a meta-GGA functional, with the D4 correction for dispersion forces. DFT starts from a learned potential's guess (PET-MAD or PET-OMat) where that lies near the starting structure, and from the starting structure too where the guess goes far. A few collinear magnetic orders are tried wherever a moment survives, and the relaxation keeps the starting symmetry unless such an order lowers it. All this is at 0 K, for perfectly ordered crystals, without zero-point energy, spin–orbit coupling or a Hubbard U. D4 adds an attraction between pairs of atoms, whose strength goes by their elements, their numbers of neighbours and their estimated charges, and a term for triples. For many elements the pairs' strength can change abruptly with the number of neighbours, which put steps of up to 40 meV per atom in the energies of their measured crystals as we scaled the cells. Such steps turned up with Be, Na, Mg, K, Ca, Cr, Mn, Fe, Co, Ni, Rb, Sr, Tc, Ru, Pd, In, Sn, Cs, Ba, Eu, Re, Os, Tl and Pb, though seldom with some of them. Smaller ones, of up to about 7 meV per atom, also turned up with some of the other elements, most often Mo and W.", "caveats": ["r²SCAN puts the magnetic metals Cr, Fe and Co too low in energy beside many of their compounds, so one that has been made can seem unstable, most of all where that element is among its competing phases. In our tests, the formation energies of CoSb, Co₂P, Zr₂Co, HfCo₂, FeGe, FeSi and Cr₃Si lay about 0.1 to 0.2 eV per atom above measured ones, but those of Pt's alloys with Cr or Fe (CrPt₃, FePt, FePt₃ and Fe₃Pt) lay about as far below."]}, "notes": ["r²SCAN puts the magnetic metals Cr, Fe and Co too low in energy beside many of their compounds, so one that has been made can seem unstable, most of all where that element is among its competing phases. In our tests, the formation energies of CoSb, Co₂P, Zr₂Co, HfCo₂, FeGe, FeSi and Cr₃Si lay about 0.1 to 0.2 eV per atom above measured ones, but those of Pt's alloys with Cr or Fe (CrPt₃, FePt, FePt₃ and Fe₃Pt) lay about as far below.", "The dispersion term of r²SCAN+D4 can change abruptly with an atom's number of neighbours. As we scaled measured crystals' cells, this put steps of up to 9 meV per atom in the energies of some with Co. We didn't check this crystal or its elements' references for such a step. One could make its cell and energy wrong."], "values": {"volume_Å3_per_atom": 11.57, "density_g_per_cm3": 6.95, "formation_energy_eV_per_atom": -0.708, "band_gap_eV": 0.0, "magnetic_order": "ferromagnetic", "net_spin_moment_μB_per_formula_unit": 2.0, "largest_atomic_spin_moment_μB": 1.16}, "structure": {"cell": {"a": 5.699}, "sites": [["Co", "8c", 0.25, 0.25, 0.25], ["Ti", "4a", 0, 0, 0], ["Si", "4b", 0.5, 0.5, 0.5]], "relaxed_in": "r²SCAN+D4", "starting_structure": "a calculated one from the Materials Project", "before_relaxation": {"space_group": "Fm-3m", "cell": {"a": 5.716}, "sites": [["Co", "8c", 0.25, 0.25, 0.25], ["Ti", "4a", 0, 0, 0], ["Si", "4b", 0.5, 0.5, 0.5]]}}, "notes_on_the_results": {"notes": ["Relaxed Co₂TiSi: space group Fm-3m, 4 atoms in the primitive cell, 11.57 Å³ per atom, 6.95 g/cm³", "Neighbours: Co has 4 Ti at 2.47 Å, 4 Si at 2.47 Å and 6 Co at 2.85 Å. Ti has 8 Co at 2.47 Å and 6 Si at 2.85 Å. Si has 8 Co at 2.47 Å and 6 Ti at 2.85 Å.", "Formation energy: −0.708 eV per atom, from ferromagnetic fcc Co (space group Fm-3m; r²SCAN+D4 puts this form 26 meV per atom lower than hcp Co), ω-Ti (space group P6/mmm; r²SCAN+D4 puts this form 18 meV per atom lower than hcp Ti) and Si (space group Fd-3m).", "Magnetism: ferromagnetic, with a net moment of 2.00 μB per formula unit (μ₀M = 0.504 T). The moments within atomic spheres, whose radii are about 0.4 of each atom's shortest bond and so grow with it, are Co 1.16, Ti −0.12 μB.", "This is the lowest state found from eight collinear starts. On the structure relaxed from parallel spins, rougher runs with fewer k-points give the states these energies in meV per Co, by the share of Co–Co pairs that are opposed: parallel, 0; 1/6 at 2.85 Å, +75; 1/3 at 2.85 Å, +143; half at 2.85 Å, +154. With each relaxed and with the full k-points, the best other state of short period lies 144 meV per Co higher. An order that turns over less often, as with two layers up and two down, or unevenly, as with one spin in four, lies closer to parallel spins, at +75 meV per Co in the rougher runs, but isn't counted as the best other state. The list leaves out further states, from +186 up.", "Band gap (r²SCAN+D4): none, so it is a metal. Its electrons could fill whole bands, but these overlap the next by at least 0.95 eV. The density of states at the Fermi level, averaged over about 0.1 eV, is 0.20 per eV per atom. Its spin polarisation is 100%, in favour of the majority spin. It is a half-metal: the minority spin has a gap of 1.28 eV, with the Fermi level 0.65 eV above the gap's lower edge."]}, "run_times": {"this_calculation": ["r²SCAN+D4 single point, 11 runs: from 2 s (4 atoms, 9×9×9 k-mesh, light settings) to 24 s (16 atoms, 216 k-points, spin-polarised, light settings) on 4 vCPUs, summing to 2.3 min.", "r²SCAN+D4 relaxation (4 atoms, 9×9×9 k-mesh, spin-polarised, 5 steps): 8 s on 4 vCPUs (AMD EPYC).", "r²SCAN+D4 relaxation, 3 runs (spin-polarised): from 8 s (4 atoms, 17×17×17 k-mesh, 4 steps) to 11 s (8 atoms, 864 k-points, 5 steps) on 16 vCPUs, summing to 28 s.", "r²SCAN+D4 single point (4 atoms, 9×9×9 k-mesh, spin-polarised, light settings): 7 s on 4 vCPUs (AMD EPYC).", "r²SCAN+D4 single point with band energies, 2 runs (4 atoms, 17×17×17 k-mesh, spin-polarised): 10 s (bands at 145 k-points) and 13 s (bands at 5 k-points) on 4 vCPUs (Intel Xeon).", "Together these used 19 vCPU-minutes."]}}